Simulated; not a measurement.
{"material": "amorphous SnO₂ on monolayer WS₂", "family": "amorphous insulators on monolayer channels", "design": {"channel": "WS2", "host": "Sn", "guest": null, "share": 0.3, "nitrogen": 0}, "what": "band alignment of amorphous SnO₂ and monolayer WS₂, as the mean of 16 stacks", "method": "A stack is periodic, with one perfect trigonal prismatic sheet of 12 formula units between the two faces of a film of the insulator. The film was melted and quenched alone by the learned potential PET-MAD, with every mass set to 25 u, and four hydrogens on each face, which extra anions balance (two H₂O in an oxide). Restraints kept it within 21 Å, the anions apart, and each hydrogen on an anion near its face. That potential, with D3's dispersion, laid the sheet on the film and set the stack's height. Then r²SCAN+rVV10 relaxed its atoms for up to about eight steps at Γ, and r²SCAN at one other k-point lined up the sheet and the film's middle by the potentials at their atoms. The insulator's edges are medians over 6 cells of the glass alone, which PET-MAD quenched and r²SCAN relaxed. They are from PBE0 with 1/ε∞ of exact exchange, in one snapshot of PET-MAD's zero-point and 300 K vibrations. The sheet is cut from the 2H crystal, as r²SCAN+rVV10 relaxes that. Its edges are the free sheet's in HSE06, each moved as spin–orbit coupling moves r²SCAN's. The code is our DFT code, but for the crystal, the spin–orbit shifts and the glass's ε∞, which are VASP's. The optical permittivity is from r²SCAN in VASP.", "check_against_measurements": {"summary": "This method failed its check, against 20 barriers for holes by photoemission on MoS₂ and WS₂ of one or more layers. A change of insulator was 1.31 eV off (root mean square), where 0.5 was allowed and predicting no change gives 1.28. The values were 1.0 eV off, and the worst, one each of TiO₂ and ZnO, 2.5 eV. Three changes of channel on silica were 0.95 eV off, against 0.57. Six conduction edges by internal photoemission were from 0.4 eV too low to 1.4 eV too high. These figures are from before hydrogen was tethered to the anions in the melt. The channel's gap, which the barrier for electrons subtracts, is unchecked, as are the density, the permittivity and the bonds.", "properties": {}}, "caveats": ["The barriers rest on the dipoles of the film's faces, which the potential and the assumed amount of hydrogen set, and the standard errors leave that out. The potential feels no long-range field, and nothing keeps a film unpolarised. So a stack's barriers are for the film's middle, between faces whose own can differ by 2 eV. An insulator that is grown on a sheet may meet it quite differently, and its screening of the sheet's gap isn't included.", "A stack has a gap if r²SCAN gives it over 0.3 eV at its one k-point. The others are averaged in, and the mean is unsound if they are the majority.", "By our own rule, a cell is partly crystallised if its cations' strongest Bragg peak is over half a perfect crystal's. Glassy ones have 0.15 to 0.4 of it, and some lie between.", "The hybrid's gaps of these glasses can miss those of real films by about 2 eV either way. Silica's is 9.9 eV against a measured 8.9 (Afanas'ev and Stesmans, 2000).", "The quick quench leaves defects in some films, such as molecules of water, or silicon with under four anions."], "percent_of_stacks_with_a_gap": 56.25, "channel_gap_ev": 2.09, "values": {"electron_barrier_ev": -2.174, "hole_barrier_ev": 2.972, "insulator_gap_ev": 2.889, "density_g_cm3": 6.07, "optical_permittivity": 4.115}, "standard_errors_of_sampling": {"electron_barrier_ev": 0.059, "hole_barrier_ev": 0.069, "insulator_gap_ev": 0.05, "density_g_cm3": 0.059, "optical_permittivity": 0.047}, "standard_deviation_between_stacks_ev": 0.199, "with_the_glass_edges_from": {"r2scan": {"electron_barrier_ev": -2.619, "hole_barrier_ev": 1.894}, "hse06": {"electron_barrier_ev": -2.42, "hole_barrier_ev": 2.711}, "dielectric_dependent_pbe0_at_rest": {"electron_barrier_ev": -2.121, "hole_barrier_ev": 3.106}}, "partly_crystallised_but_counted_with_the_rest": {"stacks": "0 of 16", "cells_of_the_glass": "0 of 6"}, "estimate_for_four_sheets": {"how": "No such stack was calculated. Four free sheets' edges are placed by the potentials at their outermost sheet's atoms, in the monolayer's line-up. They are from a 6×6 k-mesh, which can widen the gap by about 0.1 eV.", "electron_barrier_ev": -2.139, "hole_barrier_ev": 3.353, "channel_gap_ev": 1.674}, "definitions": "The barrier for holes is the channel's valence edge less the insulator's, and that for electrons is the insulator's conduction edge less the channel's. By our own rule, the glass's valence edge passes over one filled level for every 20 anions, which in oxides usually puts it 0.2 to 0.7 eV under the highest, and with nitrogen can put it further. Its conduction edge passes over up to as many empty levels that are spread over fewer than ten atoms.", "run_times": ["r²SCAN and HSE06 on the channel in our DFT code, 2 runs (3 to 12 atoms): 22 to 28 s each on 16 vCPUs (AMD EPYC, Intel Xeon).", "melt, quench and vibrations of the glass with PET-MAD, 6 runs (111 atoms): 838 to 2,584 s each on 4 vCPUs (AMD EPYC, Intel Xeon).", "r²SCAN relaxation of the glass in our DFT code, 6 runs (111 atoms): 96 to 337 s each on 16 vCPUs (AMD EPYC).", "levels of the glass in our DFT code, once with HSE06 and twice with dielectric-dependent PBE0, 6 runs (111 atoms): 281 to 1,157 s each on 16 vCPUs (AMD EPYC, Intel Xeon).", "melt and quench of the film with PET-MAD, 16 runs (132 atoms): 1,699 to 2,839 s each on 4 vCPUs (AMD EPYC).", "relaxation of the sheet on the film with PET-MAD and D3, 16 runs (168 atoms): 513 to 795 s each on 4 vCPUs (AMD EPYC).", "r²SCAN+rVV10 relaxation of the stack in our DFT code, 16 runs (168 atoms): 69 to 155 s each on 16 vCPUs (AMD EPYC, Intel Xeon)."]}